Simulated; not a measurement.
{"formula": "Ni3Cu2", "space_group": "R-3m", "property": "Bader charges", "method": {"name": "r²SCAN, with Bader's analysis of the density", "program": "our DFT code", "known_error": "In our tests on over 100 crystals, our DFT code's and VASP's mean charges of an element differed by 0.01 e in the median, and by about 0.3 e at most, in perchlorates, where our DFT code's match a calculation with all the electrons."}, "notes": ["A Bader charge is not an oxidation state: in a salt it's usually smaller, and in an alloy it also counts how the atoms share the space.", "Our own script averages the atoms' charges, and gives any maximum of the density on a bond between two like atoms of a non-metal or metalloid to those atoms.", "Electrons between the atoms, as in an electride, count as an atom's unless the density has a maximum there.", "The remaining notes are on the crystal's structure and ground state.", "r²SCAN can give a metal moments that are too large, or that the real one lacks, and can choose the wrong order."], "caution": "The crystal's structure or ground state is in some doubt; see the notes after the results.", "structure": {"cell": {"a": 2.477, "c": 30.571}, "sites": [["Ni", "3a", 0, 0, 0], ["Ni", "6c", 0, 0, 0.199], ["Cu", "6c", 0, 0, 0.4002]], "relaxed_in": "r²SCAN", "starting_structure": "a calculated one from the Alexandria database"}, "values": {"mean_charges_e": {"Ni": -0.02, "Cu": 0.03}, "mean_basin_volumes_Å3": {"Ni": 10.9, "Cu": 10.8}}, "ground_state": {"method": "r²SCAN", "program": "our DFT code", "energy_above_hull_meV_per_atom": 39, "magnetic_order": "ferromagnetic", "kind_of_order_is_decided_in_this_method": false}, "notes_on_the_results": {"notes": ["The remaining notes are on the crystal's structure and ground state.", "Another structure of this formula, one from Alexandria in space group R-3m too but with its atoms arranged differently, lies 19 meV per atom below the crystal.", "The magnetic order is undecided, since the lowest states are too close to rank with confidence."]}, "run_times": {"this_property": ["Our DFT code, r²SCAN single point with Bader charges (5 atoms, 1,600 k-points, spin-polarised): 79 s on 4 vCPUs (AMD EPYC)."]}}